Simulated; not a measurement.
{"formula": "ZnGa2Te4", "space_group": "I-4", "property": "surface energy and band edges", "of": {"face": "(1 0 1)", "terminations": ["Te, with Ga at 0.79 Å, Te at 1.59 Å and Ga at 2.12 Å beneath it as cut", "Zn, with Te at 0.71 Å beneath it as cut"]}, "method": {"name": "r²SCAN+rVV10 on a slab", "program": "dft"}, "notes": ["The cut breaks 5.1 Zn–Te (2.65 Å) and 2.5 Ga–Te (2.63 Å) bonds per nm², for the two new faces together.", "The slab's two sides differ, so its energy and stress are their means, and any pair of numbers is in the order of the terminations.", "The slab is bare and stoichiometric. A learned potential (PET-OMat) chose its cut.", "The values leave out spin–orbit coupling.", "The remaining notes are on the crystal's structure and ground state.", "The gap in r²SCAN+rVV10 is typically 20 to 30% too narrow, by our tests.", "With spin–orbit coupling a gap in r²SCAN+rVV10 is usually too narrow, so it needn't be nearer the real one than the gap without."], "caution": "Some of these results are doubtful; see the notes after them.", "values": {"mean_surface_energy_J_per_m2": null, "ionisation_energy_eV": null, "electron_affinity_eV": null}, "structure": {"cell": {"a": 5.971, "c": 11.811}, "sites": [["Zn", "2a", 0, 0, 0], ["Ga", "2b", 0, 0, 0.5], ["Ga", "2c", 0, 0.5, 0.25], ["Te", "8g", 0.2327, 0.2645, 0.6335]], "relaxed_in": "r²SCAN+rVV10", "starting_structure": "a calculated one from the Materials Project", "slab": {"atoms": 28, "thickness_A": 21.3, "surface_cell": {"a": 5.97, "b": 7.26, "gamma": 114.3}}}, "ground_state": {"method": "r²SCAN+rVV10", "program": "dft", "energy_above_hull_meV_per_atom": 0, "magnetic_order": "none"}, "notes_on_the_results": {"notes": ["As cut, the slab has an electric field inside, from a polar cut or from charge that passes between its sides, and it wasn't relaxed. Another termination of this face needn't have one. Such a field tilts a slab's levels, and makes its energy depend on its thickness. So its figures are unreliable, and none is given as a value."], "on_the_method": {"known_error": "None applies, since it gives no value."}}, "run_times": {"this_property": ["The learned potential PET-OMat, first guess at the structure, which DFT may not use (7 atoms): 9 s on 4 vCPUs (AMD EPYC).", "The learned potential PET-OMat, screening and relaxations of candidate slabs, 5 runs (at most 128 atoms): from 45 s (1 face) to 3.5 min (14 faces) on 16 vCPUs, summing to 7.1 min.", "r²SCAN+rVV10 single point, 31 runs: from 8 s (14 atoms, 40 k-points) to 7.0 min (84 atoms, 32 k-points, cell with vacuum) on 16 vCPUs (AMD EPYC), summing to 38 min.", "r²SCAN+rVV10 single point, 4 runs: from 11 s (7 atoms, 54 k-points) to 18 s (14 atoms, 36 k-points) on 4 vCPUs (AMD EPYC), summing to 58 s.", "r²SCAN+rVV10 single point, 3 runs (7 atoms): from 8 s (64 k-points) to 1.7 min (1,024 k-points) on 4 vCPUs, summing to 2.0 min.", "r²SCAN+rVV10 single point (14 atoms, 36 k-points): 9 s on 16 vCPUs (Intel Xeon).", "r²SCAN+rVV10 relaxation in a fixed cell, 6 runs (cell with vacuum): from 32 s (28 atoms, 6 k-points, 5 steps) to 2.0 min (84 atoms, 4 k-points, 6 steps) on 16 vCPUs (AMD EPYC), summing to 7.8 min.", "r²SCAN+rVV10 single point with band energies, 3 runs (cell with vacuum): from 90 s (42 atoms, 8 k-points, bands at 18 k-points) to 2.9 min (84 atoms, 6 k-points, bands at 14 k-points) on 16 vCPUs (AMD EPYC), summing to 6.7 min.", "r²SCAN+rVV10 single point with band energies, 2 runs (7 atoms, bands at 1 k-point): 8 s (32 k-points) and 9 s (75 k-points) on 4 vCPUs (AMD EPYC).", "HSE06 single point with band energies (7 atoms, 75 k-points, bands at 4 k-points): 24 s on 16 vCPUs (AMD EPYC).", "HSE06 single point, 3 runs (cell with vacuum): from 1.7 min (28 atoms, 6 k-points) to 3.7 min (56 atoms, 4 k-points) on 16 vCPUs (AMD EPYC), summing to 9.0 min.", "Together these used 19 vCPU-hours.", "These runs were for 10 cuts of its faces together."]}}